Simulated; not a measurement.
{"material": "amorphous Ge₅₀Sb₁₃Si₇S₃₀", "nominal_atomic_percent": {"Ge": 50.0, "S": 30.0, "Sb": 13.0, "Si": 7.0}, "how_its_cells_were_made": "A learned potential (a NEP) cooled 6 melts of about 100 atoms (starting temperature 1200 K) at 0.7 K/ps, under 0.3 GPa, and another, PET-MAD, annealed them. VASP, in r²SCAN+rVV10 without spin, then relaxed each glass's atoms and volume at 0 K. The melts were cooled under a load, which was chosen to bring six trial glasses near their measured densities. So fast a quench leaves more disorder than a real glass has, and the composition may really crystallise or unmix.", "cells": 6, "density": {"method": "The volume that VASP's r²SCAN+rVV10 gave after the learned potential's quench.", "known_error": "It was about 4% under the measured density in 32 chalcogenide glasses and films.", "g_per_cm3": 4.29}, "thermal_conductivity": {"method": "Calculated by the harmonic theory of Allen and Feldman, in r²SCAN+rVV10 without spin, by our plane-wave PAW DFT code. That relaxed each cell's atoms again at its volume, to 0.003 eV/Å, and found its force constants by perturbation theory, at 300 eV and Γ. They were interpolated to 4×4×4 wavevectors. The long-ranged forces of the Born charges are left out in every cell, and the levels there are smeared by 0.05 eV. A mode's diffusivity sums its couplings to the others by the heat flux, and we gave that sum's delta function a Gaussian's standard deviation of 0.54 to 0.6 meV, which is four spacings of the lower half of the modes. The modes have Bose–Einstein statistics, and the structure is frozen at every temperature. Anharmonicity, the long free paths of sound waves, any electrons' heat and a film's interfaces are left out.", "known_error": "It usually reads low, and it failed its check on changes. For about 35 chalcogenide glasses and films at room temperature, it gave a median of about 0.75 of the measured value, and 0.6 to 1.15 for eight in ten. Most bulk selenides read about 0.7, as did Ge₂Sb₂Te₅, the best-measured film, while one laboratory's films and two Te-rich glasses mostly read high. It followed the changes among bulk Ge–Ga–Se glasses, but among like tellurides it did worse than assuming none. Other temperatures are unchecked, and many such glasses soften or crystallise below 600 K.", "numerical_tests": "In tests on about ten chalcogenide cells, another k-point moved the value at 300 K by up to 4%, and the recommended 500 eV by about 1% at most. Leaving out the Born charges' forces lowered it by 2 to 6%. VASP's force constants, with our own sum, gave 7% more in one cell. Twice the atoms moved GeSe₂'s by −1 ± 3%.", "at_300_k_w_per_m_k": 0.231, "its_standard_error_over_the_cells": 0.004, "by_cell_at_300_k_w_per_m_k": {"1": 0.233, "2": 0.228, "3": 0.216, "4": 0.229, "5": 0.248, "6": 0.228}, "thermal_diffusivity_at_300_k_mm2_per_s": 0.151, "by_temperature_w_per_m_k": {"100 K": 0.197, "150 K": 0.216, "200 K": 0.224, "250 K": 0.228, "300 K": 0.231, "400 K": 0.233, "500 K": 0.234, "600 K": 0.235}, "notes_on_the_results": {"cautions": ["Cell 3: Its response to a field was very uneven, or off by over 10% by the program's estimate, so it was run again without the field.", "Cell 4: Its response to a field was very uneven, or off by over 10% by the program's estimate, so it was run again without the field.", "Cell 5: Its response to a field was very uneven, or off by over 10% by the program's estimate, so it was run again without the field."]}}, "minimum_thermal_conductivity": {"method": "Cahill and Pohl's formula, for comparison, with the speeds of sound from Voigt's averages of VASP's r²SCAN+rVV10 elastic constants. For those a learned potential proposed how the ions follow a strain.", "known_error": "It reads high. For about 35 chalcogenides, the value at 300 K was a median 1.3 times the measured one, and 1.1 to 2.1 for eight in ten. Such cells' Young's moduli average about 14% under the measured ones, so the speeds are probably a little low.", "longitudinal_and_transverse_speeds_km_per_s": [3.69, 2.16], "at_300_k_w_per_m_k": 0.5, "at_high_temperature_w_per_m_k": 0.53}, "thermodynamics": {"method": "Our harmonic sums over the same r²SCAN+rVV10 modes of our DFT code, at constant volume.", "known_error": "They weren't checked against measurements. They leave out anharmonicity, expansion, the glass transition and the configurational entropy.", "heat_capacity_j_per_g_k": {"100 K": 0.228, "150 K": 0.289, "200 K": 0.323, "250 K": 0.343, "300 K": 0.356, "400 K": 0.37, "500 K": 0.377, "600 K": 0.381}, "vibrational_entropy_at_300_k_j_per_k_and_mole_of_atoms": 33.4, "zero_point_energy_mev_per_atom": 36.4}, "vibrations": {"method": "Our sums over the same harmonic r²SCAN+rVV10 modes and Allen–Feldman diffusivities of our DFT code, with the cells pooled. A participation ratio is 1 where all atoms share a mode's energy equally.", "known_error": "They weren't checked against measurements. In four cells of various glasses, VASP's wavenumbers agreed within about 5 cm⁻¹ (root mean square). So small a cell describes the lowest band poorly, and overstates a localised mode's participation ratio.", "columns": ["per cent of the modes", "their mean diffusivity in mm²/s", "per cent of the conductivity at 300 K", "their mean participation ratio at Γ"], "by_wavenumber_per_cm": {"0 to 50": [6.4, 0.506, 23.4, 0.36], "50 to 100": [22.2, 0.267, 42.7, 0.45], "100 to 150": [14.8, 0.163, 17.1, 0.38], "150 to 200": [14.3, 0.092, 9.1, 0.33], "200 to 250": [14.7, 0.056, 5.4, 0.25], "250 to 300": [10.1, 0.024, 1.6, 0.12], "300 to 350": [5.7, 0.011, 0.4, 0.06], "350 to 400": [4.3, 0.008, 0.2, 0.06], "400 to 450": [1.2, 0.001, 0.0, 0.05], "450 to 500": [1.8, 0.005, 0.0, 0.05], "500 to 550": [2.5, 0.005, 0.1, 0.04], "550 to 600": [1.8, 0.006, 0.0, 0.05], "600 to 650": [0.1, 0.0, 0.0, 0.03]}}, "run_times": ["r²SCAN+rVV10 relaxation, perturbation theory and Allen–Feldman sums in our DFT code, 6 runs (96 to 102 atoms): 470 to 653 s each on 16 vCPUs (AMD EPYC).", "r²SCAN+rVV10 relaxation, perturbation theory with a field and Allen–Feldman sums in our DFT code, 3 runs (98 to 102 atoms): 612 to 701 s each on 16 vCPUs (AMD EPYC)."]}